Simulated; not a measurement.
{"formula": "Sc6RuIn2", "space_group": "P-62m", "property": "optical response and colour of a metal", "method": {"name": "r²SCAN", "program": "dft", "known_error": "In our tests on 21 metals, its reflectance near 633 nm missed the measured one by 4 percentage points in the median, but by 19 to 28 in copper, TiN and AuAl₂, and in an earlier test by 38 in VN."}, "notes": ["The spectrum is that of independent particles, without local fields or spin–orbit coupling. The free electrons' damping isn't calculated, but taken as 0.1 eV. The transitions between bands are smeared by 0.1 eV, and their lifetimes, which would smooth peaks and dips, are left out.", "A reflectance is a flat surface's at normal incidence, and the colour is that of its mirror reflection in daylight. They and ε are means over polarisations. The film is free-standing and has that mean ε, and the sunlight is AM1.5G. The sphere is far smaller than the wavelength, and a value for a range is a mean over photon energy. The dip is the lowest clear local minimum from 390 to 750 nm, and its place is only rough.", "These are the figures of the magnetic order that is given, and can change much with that order. The plasma energy and colour can be far off if the moments are false.", "The lowest plasmon is taken as the first energy at which ε₁ rises through zero with an ε₂ under 2, or under 5 if that zero is sharp. The strongest peak of energy loss can lie far higher. Over 8 eV ε₁ often grazes zero, so the plasmon can be many eV wide, and another zero could have counted. Its energy hasn't been tested against measurement."], "caution": "The crystal's structure or ground state is in some doubt; see the notes after the results.", "structure": {"cell": {"a": 8.111, "c": 3.57}, "sites": [["Sc", "3f", 0.3879, 0, 0], ["Sc", "3g", 0.7584, 0, 0.5], ["Ru", "1a", 0, 0, 0], ["In", "2d", "1/3", "2/3", 0.5]], "relaxed_in": "r²SCAN", "starting_structure": "a calculated one from the Alexandria database"}, "values": {"unscreened_plasma_energy_of_free_electrons_eV": 2.44, "least_unscreened_plasma_energy_over_polarisations_eV": 1.52, "polarisation_of_plasmon_and_onset": "along c", "lowest_plasmon_eV": 12.89, "interband_onset_eV": null, "reflectance_percent": {"450 nm": 42, "550 nm": 41, "633 nm": 46, "650 nm": 48}, "permittivity_at_633_nm": {"ε1": -0.17, "ε2": 12}, "dip_in_reflectance": {"wavelength_nm": 520, "reflectance_percent": 40}, "interband_ε2": {"0.5 eV": 54, "0.75 eV": 47, "1 eV": 30, "1.25 eV": 22, "1.5 eV": 17, "2 eV": 12, "3 eV": 13, "5 eV": 7.0}, "plasmonic_quality_−ε1/ε2_at_633_nm": 0.01, "colour_CIELAB": {"L*": 70, "a*": 5, "b*": -1, "C*": 5}, "sunlight_absorbed_by_an_opaque_piece_percent": 48, "daylight_through_a_10_nm_film_percent": 37, "width_of_hyperbolic_range_eV": 0.0, "absorption_of_a_small_sphere_in_water_um2_per_um3": {"400 to 700 nm": 17, "700 to 1350 nm": 7.0}, "mean_interband_ε2_from_800_to_2500_nm": 32}, "ground_state": {"method": "r²SCAN", "program": "dft", "energy_above_hull_meV_per_atom": 41, "magnetic_order": "ferromagnetic"}, "notes_on_the_results": {"notes": ["The free electrons' plasma energy is 2.44 eV (1.5 across c and 3.6 along c). The plasmon is given for light polarised along c, where the crystal conducts best. That polarisation's ε₁ first rises through zero at 2.09 eV, but with an ε₂ of 8.6 that is too damped to count as a plasmon. The lowest zero that is sharp, or has little loss, is the plasmon at 12.89 eV.", "For light polarised along c, the ε₂ of the transitions between bands is already over 1 at 0.3 eV, the lowest energy that is looked at, so no onset is given. A clear window, in which it stays under 1 just above the plasmon, is looked for only where the plasmon lies under 5 eV.", "At 633 nm, by axis, ε is 0.86 + 13i across c and −2.2 + 9.6i along c.", "The absorption of a small sphere of it in water has no strong, clear peak between 0.5 and 5 eV, but rises to 65 μm² per μm³ by 5 eV. The sphere's plasmon needs ε₁ near −3.5 and a small ε₂.", "From 0.97 eV to 2.08 eV, ε₁ is negative for one polarisation and positive for another, and that is the widest of several such stretches. But to count as hyperbolic it has to be larger in size than ε₂ in both, and no such range is 0.05 eV wide. Within that stretch it comes nearest at 2.03 eV, where ε is 1.5 + 13i across c and −1.1 + 8.8i along c.", "The remaining notes are on the crystal's structure and ground state.", "DFT often gives a metal weak moments that the real one lacks, so this one's may not be real."]}, "run_times": {"this_property": ["r²SCAN single point with independent-particle optics (9 atoms, 504 k-points, 150 bands, k·p interpolation between the k-points, spin-polarised): 5.4 min on 4 vCPUs (AMD EPYC)."]}}